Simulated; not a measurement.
{"material": "amorphous SiO₂/largely crystalline HfO₂ with an oxide layer of 50% Sr and 50% Ti", "family": "dipole layers between amorphous silica and largely crystalline hafnia", "design": {"dopant": "Sr", "codopant": "Ti", "share": 50}, "added_cations_1e14_per_cm2": {"Sr": 3.63, "Ti": 3.63}, "method": "Learned potentials made this structure. NEP89 quenched the two films, and PET-MAD relaxed them, and then, with every mass set to 25 u, melted the middle of the stack at 5000 K, held it at 3200 K for 4.5 ps, cooled it to 1400 K in 9 ps and then to 100 K, and relaxed it. r²SCAN at 500 eV (PAW, Γ point, dipole correction) then relaxed it for up to 12 steps, towards 0.12 eV/Å. Atoms tagged 0 stayed where the potentials put them, and those tagged 2 moved as one body. The undoped stacks' and crystalline oxides' values were calculated beforehand in the DFT code, with the same PAW files. A threshold shift is the vacuum step of a blank, which is the same stack with a layer of HfO₂, less this stack's.", "check_against_measurements": "This method missed its check: for six elements, differences between mean shifts were 0.32 V off, where 0.25 was allowed and predicting no change gives 0.44. That supports a large change's direction, and not its size. The other quantities are unchecked. Measured with Sr alone, in other stacks: the most negative of five caps of unknown dose (Kirsch et al., Applied Physics Letters, 2008), whose shifts were 0.25 to 0.6 V in size (Sivasubramani et al., VLSI Symposium 2007). Measured with Ti alone, in other stacks: about +0.25 V for 1 nm of its oxide (Maeng et al., Applied Physics Letters 96, 082905, 2010).", "limits": "There is no silicon channel, gate metal or fixed charge, and the layer was put at the interface by hand. The potentials have no explicit long-range electrostatics. PET-MAD's energies favour large dipoles more than r²SCAN's do, so it probably exaggerates differences between layers. The slab's free faces can set its gap. The melt's height is fixed by an assumed volume for each oxide, which the added thickness mostly repeats.", "note": "This is one small glass. Its step scatters from glass to glass by 0.6 to 1.2 V, depending on the layer, so only the mean of many is a prediction. A state's shares are as the DFT code divides it among the atoms, and another division would give other shares.", "zero_of_the_shifts": "The blank only adds HfO₂ to HfO₂, which should shift nothing, yet its vacuum step lies 0.26 ± 0.05 V from that of the stack with no layer, for an unknown cause. So the zero of these shifts is unsure by about that much, and those from the blank were mostly more negative than the measured ones.", "threshold_shift_of_all_cells_V": {"mean": -0.597, "standard_error": 0.075, "cells": 128, "mean_from_the_stack_with_no_layer": -0.332}, "r2SCAN": {"vacuum_step_hafnia_less_silica_eV": 0.813, "slab_gap_eV": 2.514, "highest_filled_state_shares": {"O": 0.95, "Si": 0.0, "Hf": 0.05, "Sr": 0.0, "Ti": 0.0}, "lowest_empty_state_shares": {"O": 0.22, "Si": 0.01, "Hf": 0.0, "Sr": 0.0, "Ti": 0.76}, "threshold_shift_V": -2.439, "largest_force_left_eV_per_angstrom": 0.089, "dopants": {"Sr": {"effective_coordination_number": 5.11, "oxygen_bond_angstrom": 2.531, "share_of_its_oxygens_on_Si": 0.55, "share_of_its_oxygens_on_Hf": 0.45}, "Ti": {"effective_coordination_number": 4.23, "oxygen_bond_angstrom": 1.866, "share_of_its_oxygens_on_Si": 0.38, "share_of_its_oxygens_on_Hf": 0.44}}, "Si_O_Si_bridges": 42, "oxygens_on_one_Si": 12, "O_O_bonds": 0}, "structure_from_the_learned_potentials": {"cell_angstrom": [10.5, 10.5, 29.0], "elements": "O Si O O O O O O O O O O O Si Si Si O O Si Si O O O O Si Si O Si Si O Si O Si O O O O Si O Si Si O O O Si O O O O O Si O O O O O O O Si O Si O Si O O Si Si Si Si O O O O Hf O O O Hf O O O Hf O O Hf O O Hf Hf O O Hf O O O O Hf O O O O Hf Hf O Hf O Hf Hf O Hf O O O Hf O O Hf O O Hf O O O Hf Hf O Hf O O O O Hf Hf O O Hf O O O O O Hf O O O Sr Ti Sr O Sr O O O O Ti O O O Ti Ti O O Sr O", "tags": "10011000111011110011001000001110011011000111110101101001111000011100110012112122211122112221111112212122222121121222112122112111221221122111222111111111111111111111", "positions_angstrom": [[5.29, 9.626, 10.624], [8.002, 7.991, 6.028], [7.133, 3.147, 7.399], [7.955, 6.469, 9.347], [0.998, 7.005, 10.424], [8.863, 3.274, 5.492], [6.727, 7.056, 5.642], [1.797, 2.548, 8.478], [8.362, 5.187, 11.564], [2.021, 7.249, 15.227], [1.965, 9.915, 14.515], [3.029, 1.208, 6.564], [0.643, 9.419, 11.698], [6.645, 9.284, 11.642], [9.388, 3.925, 11.565], [2.116, 8.808, 15.739], [7.755, 9.486, 5.367], [6.931, 1.698, 5.142], [4.516, 5.172, 11.51], [2.918, 0.537, 13.834], [6.109, 5.636, 7.774], [7.339, 0.576, 7.503], [10.289, 3.667, 10.171], [2.779, 5.827, 8.38], [5.842, 5.8, 6.187], [6.678, 1.872, 8.27], [9.803, 2.257, 7.947], [6.895, 0.259, 5.944], [4.551, 8.805, 9.399], [0.796, 9.178, 16.639], [10.477, 8.084, 11.11], [10.271, 7.116, 8.159], [10.006, 3.238, 6.629], [6.111, 1.631, 12.179], [4.035, 3.658, 11.883], [5.298, 10.439, 5.946], [5.72, 5.308, 10.404], [7.422, 1.508, 11.268], [10.113, 4.796, 7.074], [2.876, 5.554, 6.78], [8.895, 7.682, 8.818], [6.873, 2.047, 9.821], [8.584, 2.5, 11.694], [7.752, 10.419, 11.14], [8.155, 6.643, 12.35], [0.321, 1.311, 13.001], [8.03, 8.326, 7.613], [3.231, 5.912, 10.91], [1.516, 6.285, 6.195], [7.313, 0.892, 15.014], [0.962, 0.49, 11.787], [4.183, 9.732, 8.112], [5.326, 2.886, 14.41], [0.881, 2.665, 5.98], [4.234, 6.1, 6.057], [9.426, 8.625, 9.981], [2.71, 2.127, 14.098], [3.095, 8.212, 9.722], [2.46, 6.715, 9.773], [3.01, 3.944, 6.587], [10.464, 6.344, 6.736], [6.355, 4.455, 5.372], [4.367, 0.51, 7.15], [10.321, 4.096, 12.846], [0.674, 1.186, 10.308], [6.36, 6.24, 9.23], [2.219, 2.569, 6.898], [7.271, 3.165, 5.786], [0.331, 2.419, 9.272], [5.573, 7.639, 9.092], [9.401, 7.14, 5.73], [5.075, 1.674, 8.052], [8.55, 10.046, 18.369], [9.14, 10.093, 23.43], [5.648, 9.56, 18.563], [0.255, 10.045, 19.788], [5.64, 8.629, 22.036], [9.229, 5.988, 19.687], [2.14, 0.852, 21.85], [2.141, 3.377, 22.038], [7.39, 0.886, 23.805], [7.283, 8.48, 18.27], [0.517, 4.756, 19.523], [0.499, 5.141, 16.274], [7.389, 7.511, 22.326], [3.888, 6.137, 23.797], [1.889, 2.124, 18.193], [0.85, 2.976, 14.117], [2.14, 10.094, 23.431], [3.891, 8.945, 23.857], [9.138, 0.846, 21.847], [3.735, 3.115, 18.567], [7.528, 2.071, 20.074], [4.376, 0.162, 14.334], [7.383, 8.103, 16.367], [7.428, 7.335, 20.086], [7.608, 3.407, 18.511], [3.89, 0.887, 23.801], [2.14, 8.627, 22.039], [5.624, 4.121, 18.292], [5.641, 6.103, 21.844], [2.191, 5.876, 19.701], [3.89, 2.262, 22.33], [9.14, 3.372, 22.041], [5.64, 4.846, 23.426], [7.387, 3.696, 23.856], [3.888, 7.513, 22.328], [0.392, 3.564, 17.733], [7.389, 8.945, 23.853], [4.08, 8.457, 18.374], [3.695, 1.91, 20.134], [0.391, 3.694, 23.856], [7.465, 4.837, 19.937], [5.641, 10.095, 23.43], [9.142, 8.624, 22.038], [0.387, 6.135, 23.806], [9.164, 0.9, 19.735], [3.908, 7.283, 20.159], [9.143, 6.096, 21.845], [1.953, 0.837, 19.781], [2.134, 6.101, 21.847], [3.891, 3.696, 23.856], [9.074, 4.719, 18.028], [0.597, 8.51, 18.568], [0.39, 7.507, 22.331], [5.551, 6.942, 18.11], [5.624, 5.791, 19.729], [9.382, 7.39, 18.21], [0.391, 8.943, 23.858], [7.389, 6.138, 23.797], [0.331, 2.03, 20.275], [2.14, 4.845, 23.429], [7.389, 2.259, 22.331], [0.489, 7.23, 20.225], [3.834, 4.706, 19.942], [0.39, 2.259, 22.33], [5.64, 3.379, 22.036], [4.632, 2.236, 16.997], [2.224, 4.547, 14.399], [2.538, 9.622, 18.938], [5.643, 0.853, 21.849], [9.14, 4.844, 23.43], [0.388, 0.884, 23.802], [9.323, 2.161, 18.112], [4.395, 4.969, 15.596], [9.325, 0.442, 16.185], [4.014, 4.099, 13.913], [4.167, 1.67, 10.632], [0.14, 2.562, 15.851], [8.754, 6.132, 15.95], [7.636, 6.495, 13.829], [4.786, 5.668, 13.034], [9.64, 7.35, 12.269], [2.127, 7.117, 18.084], [6.001, 0.957, 13.971], [7.318, 3.588, 16.432], [3.604, 8.818, 16.402], [2.61, 0.478, 12.15], [2.188, 5.602, 16.044], [5.555, 3.544, 16.225], [6.296, 9.585, 13.159], [2.47, 4.552, 17.695], [5.629, 7.732, 14.78], [7.129, 7.727, 11.521]]}, "structure_after_r2SCAN": {"cell_angstrom": [10.5, 10.5, 29.0], "elements": "O Si O O O O O O O O O O O Si Si Si O O Si Si O O O O Si Si O Si Si O Si O Si O O O O Si O Si Si O O O Si O O O O O Si O O O O O O O Si O Si O Si O O Si Si Si Si O O O O Hf O O O Hf O O O Hf O O Hf O O Hf Hf O O Hf O O O O Hf O O O O Hf Hf O Hf O Hf Hf O Hf O O O Hf O O Hf O O Hf O O O Hf Hf O Hf O O O O Hf Hf O O Hf O O O O O Hf O O O Sr Ti Sr O Sr O O O O Ti O O O Ti Ti O O Sr O", "tags": "10011000111011110011001000001110011011000111110101101001111000011100110012112122211122112221111112212122222121121222112122112111221221122111222111111111111111111111", "positions_angstrom": [[5.381, 9.636, 10.615], [8.002, 7.991, 6.028], [7.133, 3.147, 7.399], [7.99, 6.433, 9.309], [1.042, 7.076, 10.391], [8.863, 3.274, 5.492], [6.727, 7.056, 5.642], [1.797, 2.548, 8.478], [8.48, 5.19, 11.538], [1.803, 7.084, 15.173], [1.92, 9.666, 14.393], [3.029, 1.208, 6.564], [0.625, 9.45, 11.672], [6.767, 9.292, 11.604], [9.514, 3.937, 11.567], [2.028, 8.62, 15.662], [7.755, 9.486, 5.367], [6.931, 1.698, 5.142], [4.516, 5.215, 11.523], [2.855, 0.343, 13.798], [6.109, 5.636, 7.774], [7.339, 0.576, 7.503], [10.385, 3.715, 10.148], [2.779, 5.827, 8.38], [5.842, 5.8, 6.187], [6.678, 1.872, 8.27], [9.803, 2.257, 7.947], [6.895, 0.259, 5.944], [4.639, 8.816, 9.392], [0.763, 9.059, 16.61], [10.498, 8.106, 11.1], [10.271, 7.116, 8.159], [10.006, 3.238, 6.629], [6.241, 1.615, 12.216], [4.241, 3.685, 11.96], [5.298, 10.439, 5.946], [5.697, 5.438, 10.402], [7.508, 1.518, 11.254], [10.113, 4.796, 7.074], [2.876, 5.554, 6.78], [8.895, 7.682, 8.818], [6.876, 2.038, 9.82], [8.673, 2.526, 11.614], [7.849, 10.436, 11.075], [8.218, 6.634, 12.32], [0.286, 1.322, 12.982], [8.03, 8.326, 7.613], [3.132, 5.725, 10.889], [1.516, 6.285, 6.195], [7.11, 0.723, 15.182], [0.927, 0.519, 11.769], [4.183, 9.732, 8.112], [5.255, 2.733, 14.369], [0.881, 2.665, 5.98], [4.234, 6.1, 6.057], [9.432, 8.624, 9.97], [2.598, 1.84, 14.283], [3.261, 8.113, 9.799], [2.491, 6.68, 9.793], [3.01, 3.944, 6.587], [10.464, 6.344, 6.736], [6.355, 4.455, 5.372], [4.367, 0.51, 7.15], [10.457, 4.065, 12.844], [0.625, 1.182, 10.279], [6.387, 6.286, 9.209], [2.219, 2.569, 6.898], [7.271, 3.165, 5.786], [0.34, 2.43, 9.266], [5.712, 7.732, 8.982], [9.401, 7.14, 5.73], [5.075, 1.674, 8.052], [8.558, 9.783, 18.327], [9.104, 9.859, 23.373], [5.603, 9.356, 18.465], [0.228, 9.81, 19.767], [5.604, 8.396, 21.98], [9.183, 5.76, 19.646], [2.104, 0.619, 21.793], [2.105, 3.144, 21.981], [7.355, 0.653, 23.749], [7.247, 8.261, 18.216], [0.507, 4.53, 19.479], [0.349, 4.914, 16.225], [7.353, 7.277, 22.269], [3.852, 5.903, 23.741], [1.863, 1.881, 18.142], [0.928, 2.917, 14.203], [2.105, 9.861, 23.374], [3.855, 8.711, 23.801], [9.102, 0.613, 21.79], [3.7, 2.882, 18.496], [7.502, 1.818, 20.038], [4.355, -0.088, 14.098], [7.364, 7.917, 16.313], [7.401, 7.11, 20.021], [7.562, 3.16, 18.528], [3.854, 0.653, 23.744], [2.104, 8.394, 21.982], [5.618, 3.902, 18.232], [5.605, 5.87, 21.788], [2.16, 5.655, 19.668], [3.854, 2.028, 22.274], [9.104, 3.139, 21.985], [5.604, 4.612, 23.37], [7.351, 3.463, 23.8], [3.853, 7.28, 22.271], [0.334, 3.283, 17.75], [7.353, 8.711, 23.796], [4.054, 8.244, 18.29], [3.668, 1.678, 20.061], [0.356, 3.46, 23.8], [7.418, 4.606, 19.924], [5.605, 9.862, 23.373], [9.106, 8.39, 21.982], [0.352, 5.901, 23.75], [9.148, 0.653, 19.703], [3.844, 7.062, 20.062], [9.108, 5.863, 21.789], [1.938, 0.59, 19.734], [2.098, 5.868, 21.791], [3.855, 3.462, 23.799], [9.034, 4.457, 18.037], [0.505, 8.311, 18.511], [0.354, 7.274, 22.275], [5.526, 6.732, 18.064], [5.586, 5.565, 19.678], [9.33, 7.135, 18.142], [0.355, 8.71, 23.801], [7.354, 5.904, 23.741], [0.306, 1.801, 20.198], [2.104, 4.612, 23.373], [7.353, 2.026, 22.275], [0.465, 7.016, 20.148], [3.798, 4.478, 19.868], [0.355, 2.025, 22.274], [5.604, 3.145, 21.979], [4.621, 2.013, 16.945], [2.428, 4.401, 14.584], [2.484, 9.345, 18.892], [5.607, 0.619, 21.792], [9.104, 4.611, 23.373], [0.352, 0.651, 23.745], [9.287, 1.903, 18.074], [4.884, 4.95, 15.527], [9.262, 0.261, 16.129], [4.201, 4.255, 14.0], [4.265, 1.677, 10.769], [0.095, 2.373, 15.837], [8.574, 5.839, 15.938], [7.645, 6.437, 13.767], [4.744, 5.858, 12.992], [9.686, 7.365, 12.266], [2.01, 6.825, 17.929], [5.952, 0.864, 13.98], [7.379, 3.274, 16.416], [3.527, 8.593, 16.311], [2.571, 0.479, 12.106], [1.964, 5.547, 16.208], [5.634, 3.289, 16.193], [6.48, 9.57, 13.131], [2.436, 4.317, 17.612], [5.63, 7.736, 14.712], [7.215, 7.726, 11.462]]}, "run_times": ["melt and quench of 2 cells with the learned potential PET-MAD, 64 runs (164 atoms): 2,207 to 5,026 s each on 4 vCPUs (AMD EPYC, Intel Xeon).", "r²SCAN relaxation, 128 runs (164 atoms): 118 to 1,129 s each on 16 vCPUs (AMD EPYC, Intel Xeon).", "HSE06 single point, 4 runs (164 atoms): 443 to 894 s each on 16 vCPUs (AMD EPYC, Intel Xeon)."]}